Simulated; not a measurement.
{"title": "The resistivity that dilute La adds to Al", "method": "Plane-wave PAW DFT in our DFT code, at 570 eV with a Fermi–Dirac smearing of 0.1 eV. In a small cell of 64 sites, r²SCAN relaxed each defect from one or more shaken starts with no symmetry, and the lowest end was searched for lower electronic and magnetic states in each functional but LAK, which is run without spin, and only where r²SCAN finds no moment. A moment that gains under 0.01 eV is dropped. That form, and up to two within 0.2 eV of it, were then relaxed with their symmetry held in a large cell of 216 sites at the crystal's own lattice, which chose between them. The resistivity is that of a lone defect in the infinite metal, to all orders in the large cell's self-consistent potential (on 4×4×4 k-points), and is averaged over its equivalent sites and orientations. One at.% is one defect for each 100 of the crystal's atoms. PBEsol, RPBE and LAK take the same structure, scaled to their own volume of the crystal. It's the cold, dilute limit, with no phonons, clusters or Kondo effect, and with no spin–orbit coupling unless that is named.", "our tests": "In our r²SCAN tests on about ten symmetric defects in six good metals, a denser mesh or a smearing of 0.04 eV changed the resistivity by at most 2%, and a cell of half the size by at most 4% (or 5% for one very weak scatterer). On 28 impurities' places, about twice as many fresh starts of the same kinds found nothing lower by more than about 0.01 eV, but other kinds of start often did. The functionals' spread is no bound on the error. Where H, B, C, N, O, F, P, S, Cl or Ar stands for a host atom, it was also searched from farther off that site. That found a lower form or pair at about one site in five, as their records say. Other guests had that search only in a few roomy hosts. About 600 of the searched sites also had a wider search in VASP, which led to a still lower form or pair at about 4% of them, so some of the rest probably have one too.", "lab check": "This method passed its lab check on elemental metals. The main method differed from the measured residual resistivities of 67 solutes and vacancies, in 12 elemental metals, by 30% on average, where our limit for passing is 35%. The 6 vacancies were off by a factor of 1.6 on average (5 too high), and the 12 solutes in cobalt by a factor of 1.6 on average (11 too low). The worst was a magnetic solute, too low by a factor of 4.9 in r²SCAN, but within a quarter in three other functionals. The main method differed from 6 less certain values, among them Ru's only two, by a factor of 2.3 on average. We found no measurement for Rh, Ir or a compound.", "host": {"formula": "Al", "structure": "fcc", "space group": "Fm-3m (225)", "a, b and c in r²SCAN, Å": [3.995, 3.995, 3.995]}, "defects": [{"defect": "La on the Al site", "the added resistivity in the dilute limit, in µΩ·cm per at.%, as a mean over directions": {"r²SCAN": 6.32, "PBEsol": 5.55, "RPBE": 5.37, "LAK": 6.54}, "the methods' range, as % of their mean": 20, "that resistivity from the small cell, in r²SCAN": {"relaxed": 6.37, "with the host's atoms left on their sites": 6.82}, "the relaxed defect, in r²SCAN": {"nearest atoms' distances from it, Å (and those of their sites in the perfect crystal)": ["12 Al at 3.00 (2.83)"], "largest move of a host atom, Å": 0.17, "swelling of the crystal at a fixed number of sites, Å³, from the stress": 29.0}, "search": {"starts": 1}, "doubts": ["Some of these results are doubtful; see the notes after them."], "notes_on_the_results": {"doubts": ["Its r²SCAN energy of formation is about 0.3 eV lower than in the small cell, and so may not have converged."]}}], "series": ["The resistivity of La in place of an atom in conductors for wiring", "The resistivity of foreign atoms on the Al site of Al"], "structures, in r²SCAN": {"crystal": {"primitive vectors, Å": [[0.0, 1.9977, 1.9977], [1.9977, 0.0, 1.9977], [1.9977, 1.9977, 0.0]], "atoms, Å": ["Al 0 0 0"], "supercell, in primitive vectors": [[6, 0, 0], [0, 6, 0], [0, 0, 6]]}, "La on the Al site": {"place in the crystal, Å": [0.0, 0.0, 0.0], "nearest atoms, from there": ["La 0 0 0", "Al 2.118 2.118 0", "Al -2.118 -2.118 0", "Al 2.118 0 2.118", "Al 0 -2.118 2.118", "Al -2.118 0 -2.118", "Al 0 2.118 -2.118", "Al 0 2.118 2.118", "Al -2.118 0 2.118", "Al -2.118 2.118 0", "Al 0 -2.118 -2.118", "Al 2.118 0 -2.118", "Al 2.118 -2.118 0", "Al 0 0 3.964", "Al 0 3.964 0", "Al -3.964 0 0", "Al 3.964 0 0", "Al 0 -3.964 0", "Al 0 0 -3.964"]}}, "run_times": ["r²SCAN relaxation of the perfect crystal in our DFT code (1 atoms): 3 s on 8 vCPUs (AMD EPYC).", "r²SCAN relaxations from several starts, without symmetry, in our DFT code (64 atoms): 128 s on 16 vCPUs (Intel Xeon).", "r²SCAN search for lower electronic states in our DFT code (64 atoms): 91 s on 16 vCPUs (Intel Xeon).", "PBEsol stresses of the perfect crystal, for its volume, in our DFT code (1 atoms): 5 s on 8 vCPUs (AMD EPYC).", "PBEsol search for lower electronic states in our DFT code (64 atoms): 95 s on 16 vCPUs (Intel Xeon).", "RPBE stresses of the perfect crystal, for its volume, in our DFT code (1 atoms): 6 s on 8 vCPUs (AMD EPYC).", "RPBE search for lower electronic states in our DFT code (64 atoms): 57 s on 16 vCPUs (AMD EPYC 9755).", "r²SCAN relaxation in our DFT code (216 atoms): 53 s on 16 vCPUs (Intel Xeon 6975P-C).", "r²SCAN residual resistivity in our DFT code, 3 runs (64 to 216 atoms): 23 to 310 s each on 16 vCPUs (AMD EPYC, Intel Xeon, Intel Xeon 6975P-C).", "PBEsol residual resistivity in our DFT code (216 atoms): 1,706 s on 16 vCPUs (Intel Xeon).", "RPBE residual resistivity in our DFT code (216 atoms): 195 s on 16 vCPUs (AMD EPYC).", "LAK stresses of the perfect crystal, for its volume, in our DFT code (1 atoms): 6 s on 8 vCPUs (AMD EPYC).", "LAK residual resistivity in our DFT code (216 atoms): 260 s on 16 vCPUs (Intel Xeon 6975P-C).", "r²SCAN single point on the perfect supercell in our DFT code, 2 runs (64 to 216 atoms): 6 to 13 s each on 16 vCPUs (AMD EPYC).", "PBEsol single point on the perfect supercell in our DFT code (216 atoms): 13 s on 16 vCPUs (AMD EPYC).", "RPBE single point on the perfect supercell in our DFT code (216 atoms): 14 s on 16 vCPUs (AMD EPYC).", "r²SCAN stresses of the perfect crystal, for its volume, in our DFT code (1 atoms): 4 s on 8 vCPUs (AMD EPYC)."]}